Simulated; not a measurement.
{"formula": "FeHP2O7", "space_group": "P2_1/c", "property": "Bader charges", "method": {"name": "r²SCAN+U (U = 2.5 eV on Fe), with Bader's analysis of the density", "program": "our DFT code", "known_error": "In our tests on over 100 crystals, our DFT code's and VASP's mean charges of an element differed by 0.01 e in the median, and by about 0.3 e at most, in perchlorates, where our DFT code's match a calculation with all the electrons."}, "notes": ["Sites are numbered by element in the order of the structure's list, and are given only where an element's atoms differ by 0.05 e or more.", "A Bader charge is not an oxidation state: in a salt it's usually smaller, and in an alloy it also counts how the atoms share the space.", "Our own script averages the atoms' charges, and gives any maximum of the density on a bond between two like atoms of a non-metal or metalloid to those atoms.", "The remaining notes are on the crystal's structure and ground state.", "In our tests on oxides, the gap in r²SCAN with a U missed measured ones by 0.5 eV on average, and was about as often too wide as too narrow.", "r²SCAN+U can choose the wrong magnetic order, or give one to a crystal that really has none."], "structure": {"cell": {"a": 4.884, "b": 12.829, "c": 8.774, "beta": 114.86}, "sites": [["Fe", "4e", 0.09, 0.1248, 0.4934], ["H", "4e", 0.4391, 0.1744, 0.0996], ["P", "4e", 0.2202, 0.6718, 0.7495], ["P", "4e", 0.4045, 0.0415, 0.2482], ["O", "4e", 0.0279, 0.1469, 0.6974], ["O", "4e", 0.1395, 0.7471, 0.1131], ["O", "4e", 0.1807, 0.0927, 0.2998], ["O", "4e", 0.2861, 0.5226, 0.1029], ["O", "4e", 0.2849, 0.5687, 0.6663], ["O", "4e", 0.4355, 0.0968, 0.1007], ["O", "4e", 0.4813, 0.1992, 0.6023]], "relaxed_in": "r²SCAN+U (U = 2.5 eV on Fe)", "starting_structure": "a calculated one from the Materials Project"}, "values": {"mean_charges_e": {"Fe": 2.08, "H": 0.68, "P": 3.9, "O": -1.51}, "charges_of_unlike_sites_e": {"O1": -1.5, "O2": -1.49, "O3": -1.5, "O4": -1.52, "O5": -1.59, "O6": -1.45, "O7": -1.49}, "mean_basin_volumes_Å3": {"Fe": 7.5, "H": 1.3, "P": 2.8, "O": 15.7}}, "ground_state": {"method": "r²SCAN+U", "program": "our DFT code", "energy_above_hull_meV_per_atom": 0, "magnetic_order": "antiferromagnetic"}, "run_times": {"this_property": ["Our DFT code, r²SCAN+U single point with Bader charges (44 atoms, 105 k-points, spin-polarised): 2.1 min on 16 vCPUs (AMD EPYC)."]}}